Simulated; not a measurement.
{"material": "Hf0.5Zr0.5O2 with uncompensated vacancies on 1.56% of the O sites, as a (111) film at +2% biaxial strain", "series": ["Hf0.5Zr0.5O2 with n uncompensated anion vacancies, in a cell of 32 formula units, as a (111) film at +2% strain: the number n changes", "Hf0.5Zr0.5O2 with 1 uncompensated anion vacancy, in a cell of 32 formula units, as a (111) film: the strain changes", "Fluorite oxides with 1 uncompensated anion vacancy, in a cell of 32 formula units, as a (111) film at +2% strain: the host changes"], "method": "Plane-wave PAW DFT in our DFT code, with static nuclei, in a neutral periodic cell of 32 formula units, Hf16Zr16O63. Structures were searched with the learned potential PET-MAD, which also proposed the steps, and relaxed on r²SCAN+rVV10's forces at the k-point (¼, ¼, ¼). Values in r²SCAN, PBEsol and LDA are each relaxed again in that functional, on its own lattice, and HSE06's are single points on the r²SCAN+rVV10 structures. Energies, gaps and charges are taken on four k-points that include Γ, after a search for lower electronic states, which also tries spin in the main method, and in the others if the gap is narrow. A gap is between the last filled and the first empty level there, a defect's included. The smooth cutoff is centred at 570 eV, or 510 eV in HSE06. The film is a bulk cell with no surfaces, whose plane is held at this strain from the same composition's stress-free polar phase (positive is tensile). It can stretch and shear out of that plane. The polar phase's long axis is a, its polar and spacer layers alternate along b, and its polar axis is c. Space groups are those of the pure oxides. The starting state was tested for a plateau by relaxing its atoms further, towards 0.001 eV/Å, and then its cell if they moved, and any fall of over 0.5 meV per formula unit was kept. The reversed states and any minimum on a route weren't tested so. The cations are in one fixed quasi-random arrangement. Coordinations are Hoppe's effective ones, with their weighted bond lengths. The dopants' and vacancies' sites aren't searched again in the reversed state, so it can differ in energy. Uniform reversal is a climbing elastic band on which the rows of anions along c are held in step, as is the ions' net shift along a and b. The atoms are otherwise free. A barrier is its top over the starting state. That top wasn't tested for a second unstable direction, so a lower way may lie beside it. The polarisation is half the charge that a reversal moves along c, by Berry phases. Those phases, and the images' and the reversed state's energies, are at (¼, ¼, ¼). The steepest slope is the field along c at which the band's own path would run downhill throughout. Nothing is relaxed in a field, so it only estimates the intrinsic coercive field. Real films switch by nuclei and moving walls, at lower fields. The free path holds no atoms, and its barrier depends on the cell's size. It was searched with PET-MAD, on which its way between the saddles rests. The other methods have only the saddle that is highest in the main one. PET-MAD would relax an uncompensated vacancy as a charged one, so it searched with those filled, and DFT refined the summits with them empty. So a path that begins at such a vacancy wasn't looked for.", "known_errors": ["The checks against measurements give mean differences, for r²SCAN+rVV10 unless another method is named. Our marks were set beforehand. A value's is in brackets, and changes between compositions or stresses have to be within 50% of their size, with 80% going the right way.", "The polarisation by the tetragonal route, against spontaneous ones inferred from Y-doped HfO2 films: 12% off on 3 values (mark 20%). This met our marks.", "That polarisation, against √3 times the remanent one of (111) HfO2 films with Ce, Y or Zr: 2.1 times as large on 5 values (mark 20%); the changes are 46% off; 2 of 2 go the right way. This missed our marks. A remanent value counts only the part of a film that is polar and switches.", "The steepest slope of a uniform reversal's energy against its polarisation, on the route where it's least, against the coercive fields along c of (111) HfO2 films with Ce, Y or Zr: 7.7 times as large on 5 values (mark 50%). This missed our marks. Films switch by nuclei and moving walls.", "Barriers have no measured values. Other dopants weren't checked, nor the effects of vacancies or strain.", "VASP's r²SCAN+rVV10 differs by 4% on 22 barriers (of 74 meV per formula unit on average).", "In undoped crystals, on 24 barriers (of 106 meV per formula unit on average), the differences from the RPA are 5% for r²SCAN+rVV10, 7% for r²SCAN, 5% for PBEsol, 9% for LDA and 12% for HSE06.", "The free path is searched twice, the second time harder, and the lower sound one is kept. ", "Our DFT code warns that the Berry phases' mesh is coarse, but 2×2×4 k-points changed 15 polarisations by 0.3% at most.", "Another quasi-random arrangement of the dopants changed 48 uniform barriers by 11% on average, and 37 meV per formula unit at most."], "doubts": ["Some of these results are doubtful; see the notes after them."], "starting_state": {"r²SCAN+rVV10": {"a_b_c_A": [5.298, 5.082, 5.089], "angles_deg": [91.4, 91.4, 91.3], "volume_per_cation_site_A3": 34.23, "by_element": {"Hf": {"coordination": 6.7, "bond_A": 2.143, "bader_charge_e": 2.73}, "Zr": {"coordination": 6.4, "bond_A": 2.152, "bader_charge_e": 2.62}, "O": {"coordination": 3.4, "bond_A": 2.147, "bader_charge_e": -1.36}}, "mean_anion_shifts_from_fluorite_A": {"tetragonal_along_a": 0.367, "polar_along_c": 0.274, "antipolar_along_c": 0.273}, "mean_stress_in_the_plane_GPa": 6.9}, "gap_eV": {"r²SCAN+rVV10": 1.8, "HSE06": 2.44}}, "uniform_reversal": {"by the tetragonal structure": {"motion": "The threefold oxygens go back through their fluorite sites, and the same layers end polar.", "barrier_meV_per_formula_unit": {"r²SCAN+rVV10": 46.1, "r²SCAN": 43.6, "PBEsol": 44.4, "LDA": 44.0, "HSE06": 44.7}, "polarisation_uC_per_cm2": {"r²SCAN+rVV10": 49.1, "r²SCAN": 46.6, "PBEsol": 49.9, "LDA": 52.7}, "steepest_slope_as_a_field_there_and_back_MV_per_cm": {"r²SCAN+rVV10": [11.2, 10.5], "r²SCAN": [10.1, 10.0], "PBEsol": [10.8, 10.4], "LDA": [12.5, 10.5]}, "reversed_state's_energy_meV_per_formula_unit": {"r²SCAN+rVV10": -4.2, "r²SCAN": -4.6, "PBEsol": -4.0, "LDA": -4.0}, "r²SCAN+rVV10": {"band": "It began as a straight one by the undistorted tetragonal structure, since a band by way of the relaxed tetragonal minimum was higher.", "polarisation_normal_to_the_film_uC_per_cm2": 28.0, "anions'_mean_travel_against_the_cations_A": 0.546, "effective_charge_of_an_anion_over_that_travel_e": -1.95, "images": {"charge_switched_uC_per_cm2": [0.0, 5.8, 12.8, 21.0, 31.8, 42.8, 54.3, 63.0, 70.6, 77.6, 84.9, 92.0, 98.2], "energy_meV_per_formula_unit": [0.0, 5.2, 20.3, 37.9, 46.0, 42.0, 39.6, 41.0, 39.1, 31.0, 16.3, 1.4, -4.2], "largest_force_left_eV_per_A": 0.05}}, "top": {"r²SCAN+rVV10": {"a_b_c_A": [5.245, 5.104, 5.09], "angles_deg": [91.2, 92.0, 91.6], "volume_per_cation_site_A3": 34.02, "by_element": {"Hf": {"coordination": 6.2, "bond_A": 2.124, "bader_charge_e": 2.73}, "Zr": {"coordination": 6.1, "bond_A": 2.14, "bader_charge_e": 2.62}, "O": {"coordination": 3.1, "bond_A": 2.132, "bader_charge_e": -1.36}}, "mean_anion_shifts_from_fluorite_A": {"tetragonal_along_a": 0.313, "polar_along_c": 0.091, "antipolar_along_c": 0.085}, "mean_stress_in_the_plane_GPa": 3.8}, "gap_eV": {"r²SCAN+rVV10": 1.73, "HSE06": 2.38}}}, "with the layers changing roles": {"motion": "The spacer layers turn polar as the polar ones turn into spacers. Halfway is the Pbcn structure, or the tetragonal one where the antipolar shift vanishes.", "barrier_meV_per_formula_unit": {"r²SCAN+rVV10": 80.0, "r²SCAN": 56.4, "PBEsol": 79.6, "HSE06": 47.8}, "HSE06_along_the_band": {"about": "The r²SCAN+rVV10 top is image 7, where the start is 0. HSE06 was run on each inner image whose r²SCAN+rVV10 energy over the start is positive and exceeds 80% of HSE06's at that top, and its highest counts as its top. Its own path wasn't relaxed.", "energy_by_image_meV_per_formula_unit": {"3": 23.8, "4": 34.8, "5": 38.7, "6": 38.6, "7": 43.6, "8": 46.3, "9": 47.8, "10": 41.9, "11": 29.6}}, "another_way": "In r²SCAN+rVV10 this band keeps an antipolar shift halfway, as the Pbcn structure does. A second band to the same state, begun by the tetragonal structure, has a barrier of 45.7 meV per formula unit. So this route's other values aren't for the lowest way to that state.", "polarisation_uC_per_cm2": {"r²SCAN+rVV10": 48.9, "r²SCAN": 46.4, "PBEsol": 49.7, "LDA": 52.4}, "steepest_slope_as_a_field_there_and_back_MV_per_cm": {"r²SCAN+rVV10": [14.2, 12.9], "r²SCAN": [11.6, 11.8], "PBEsol": [14.3, 15.9]}, "reversed_state's_energy_meV_per_formula_unit": {"r²SCAN+rVV10": 4.5, "r²SCAN": 4.1, "PBEsol": 3.3, "LDA": 2.6}, "no_field": "In LDA the band takes another way, or is too irregular for one.", "antipolar_shift_near_halfway_A": {"r²SCAN+rVV10": 0.28, "r²SCAN": 0.31, "PBEsol": 0.31, "LDA": 0.01}, "r²SCAN+rVV10": {"polarisation_normal_to_the_film_uC_per_cm2": 27.9, "anions'_mean_travel_against_the_cations_A": 0.538, "effective_charge_of_an_anion_over_that_travel_e": -1.98, "images": {"charge_switched_uC_per_cm2": [0.0, 5.5, 11.7, 18.4, 26.0, 34.4, 44.2, 54.8, 57.3, 63.7, 70.7, 78.0, 85.3, 91.7, 97.9], "energy_meV_per_formula_unit": [0.0, 5.0, 19.6, 39.7, 58.7, 71.1, 77.2, 80.2, 79.9, 74.5, 61.9, 43.1, 23.6, 9.7, 4.5], "largest_force_left_eV_per_A": 0.06}}, "top": {"r²SCAN+rVV10": {"a_b_c_A": [5.478, 5.047, 5.164], "angles_deg": [90.9, 88.6, 89.6], "volume_per_cation_site_A3": 35.68, "by_element": {"Hf": {"coordination": 5.8, "bond_A": 2.091, "bader_charge_e": 2.74}, "Zr": {"coordination": 5.6, "bond_A": 2.107, "bader_charge_e": 2.62}, "O": {"coordination": 2.9, "bond_A": 2.099, "bader_charge_e": -1.36}}, "mean_anion_shifts_from_fluorite_A": {"tetragonal_along_a": 0.459, "polar_along_c": -0.031, "antipolar_along_c": 0.278}, "mean_stress_in_the_plane_GPa": 3.0}, "gap_eV": {"r²SCAN+rVV10": 1.69, "HSE06": 2.34}}}, "across the cation planes": {"motion": "The threefold oxygens go on through a plane of cations, by the Pbcm structure. That moves charge the opposite way to the other two routes.", "barrier_meV_per_formula_unit": {"r²SCAN+rVV10": 157.7, "r²SCAN": 170.3, "PBEsol": 158.2, "LDA": 157.1, "HSE06": 189.6}, "polarisation_uC_per_cm2": {"r²SCAN+rVV10": 70.0, "r²SCAN": 71.8, "PBEsol": 69.5, "LDA": 68.7}, "steepest_slope_as_a_field_there_and_back_MV_per_cm": {"r²SCAN+rVV10": [15.5, 16.1], "r²SCAN": [16.2, 17.1], "PBEsol": [16.0, 16.7], "LDA": [16.5, 17.4]}, "reversed_state's_energy_meV_per_formula_unit": {"r²SCAN+rVV10": -3.1, "r²SCAN": -3.4, "PBEsol": -2.9, "LDA": -2.8}, "r²SCAN+rVV10": {"polarisation_normal_to_the_film_uC_per_cm2": 39.9, "anions'_mean_travel_against_the_cations_A": 0.746, "effective_charge_of_an_anion_over_that_travel_e": -2.04, "images": {"charge_switched_uC_per_cm2": [0.0, 14.9, 38.8, 70.1, 106.5, 122.4, 130.4, 136.7, 139.9, 139.3, 139.9], "energy_meV_per_formula_unit": [0.0, 25.7, 103.2, 157.1, 85.6, 31.6, 9.5, -1.4, -3.0, -2.9, -3.1], "largest_force_left_eV_per_A": 0.06}}, "top": {"r²SCAN+rVV10": {"a_b_c_A": [5.341, 5.025, 5.008], "angles_deg": [93.0, 91.8, 91.4], "volume_per_cation_site_A3": 33.53, "by_element": {"Hf": {"coordination": 6.1, "bond_A": 2.123, "bader_charge_e": 2.72}, "Zr": {"coordination": 5.9, "bond_A": 2.139, "bader_charge_e": 2.6}, "O": {"coordination": 3.0, "bond_A": 2.118, "bader_charge_e": -1.35}}, "mean_anion_shifts_from_fluorite_A": {"tetragonal_along_a": 0.366, "polar_along_c": 0.639, "antipolar_along_c": 0.638}, "mean_stress_in_the_plane_GPa": 8.2}, "gap_eV": {"r²SCAN+rVV10": 2.09, "HSE06": 2.68}}}}, "easiest_uniform_route": {"r²SCAN+rVV10": "with the layers changing roles or by the tetragonal structure (within 2 meV)", "note": "r²SCAN+rVV10 counts the second band with the layers changing roles. The other methods have only the first bands."}, "lowest_free_path_found": {"search": "PET-MAD relaxed 14 paths, towards 3 reversed states. The one that was kept, by its r²SCAN+rVV10 top, began as the route across the cation planes, taken by single rows of oxygen. It has 6 high summits in PET-MAD, of which r²SCAN+rVV10 refined 2. No path began from the second, lower band with the layers changing roles, which might have led to a lower one.", "barrier_meV_per_formula_unit": {"r²SCAN+rVV10": 18.4, "HSE06": 25.0}, "PET-MAD": {"deepest_well_on_the_way_under_both_polar_states_meV_per_formula_unit": 4}, "r²SCAN+rVV10": {"barrier_eV_per_cell": 0.59, "barrier_over_the_lowest_uniform_one": 0.4, "rows_of_oxygen_at_the_top": {"under a fifth of the way": 4, "on their way": 4, "over four fifths of the way": 0}}, "top": {"r²SCAN+rVV10": {"a_b_c_A": [5.338, 5.02, 5.06], "angles_deg": [92.5, 91.2, 91.5], "volume_per_cation_site_A3": 33.84, "by_element": {"Hf": {"coordination": 6.7, "bond_A": 2.137, "bader_charge_e": 2.73}, "Zr": {"coordination": 6.5, "bond_A": 2.149, "bader_charge_e": 2.61}, "O": {"coordination": 3.4, "bond_A": 2.14, "bader_charge_e": -1.35}}, "mean_anion_shifts_from_fluorite_A": {"tetragonal_along_a": 0.346, "polar_along_c": 0.508, "antipolar_along_c": 0.507}, "mean_stress_in_the_plane_GPa": 4.3}, "gap_eV": {"r²SCAN+rVV10": 1.78, "HSE06": 2.41}}}, "changes": {"from": "Hf0.5Zr0.5O2 with uncompensated vacancies on 1.56% of the O sites, as a (111) film at 0% biaxial strain", "the barrier to uniform reversal by the tetragonal structure, in meV per formula unit": {"r²SCAN+rVV10": -15.0, "r²SCAN": -16.2, "PBEsol": -14.4, "LDA": -12.8, "HSE06": -13.3, "methods_agree_on_the_sign": "yes"}, "the barrier to uniform reversal with the layers changing roles, in meV per formula unit": "Not compared, as the two cases' bands pass by different structures halfway.", "the barrier to uniform reversal across the cation planes, in meV per formula unit": {"r²SCAN+rVV10": 14.3, "r²SCAN": 13.4, "PBEsol": 12.2, "LDA": 14.7, "HSE06": 14.1, "methods_agree_on_the_sign": "yes"}, "the barrier on the lowest free path found, in meV per formula unit": {"r²SCAN+rVV10": -40.5, "HSE06": -31.6, "methods_agree_on_the_sign": "yes among these, but there is no value in r²SCAN, PBEsol and LDA", "note": "The two paths lead to different reversed states, by different routes, which the methods can rank differently."}, "the polarisation that reverses by the tetragonal structure, in μC/cm²": {"r²SCAN+rVV10": -5.6, "r²SCAN": -6.0, "PBEsol": -5.4, "LDA": -5.0, "methods_agree_on_the_sign": "yes"}, "the polarisation that reverses across the cation planes, in μC/cm²": {"r²SCAN+rVV10": 3.7, "r²SCAN": 3.9, "PBEsol": 3.4, "LDA": 3.0, "methods_agree_on_the_sign": "yes"}}, "r²SCAN+rVV10_structure_at_the_top_by_the_tetragonal_structure": {"cell_A": [[10.49, -0.077, -0.134], [-0.219, 10.204, -0.134], [-0.219, -0.077, 10.176]], "fractional_positions": {"Hf": "0.0063 0.0050 0.0126; 0.0051 0.0072 0.5140; 0.9942 0.2498 0.7627; 0.0054 0.5069 0.5139; 0.9915 0.7523 0.2679; 0.2559 0.2421 0.5066; 0.2563 0.7415 0.5074; 0.4960 0.2529 0.2663; 0.4922 0.2524 0.7668; 0.5077 0.5070 0.0155; 0.5064 0.5059 0.5118; 0.4968 0.7520 0.2666; 0.7396 0.9972 0.7593; 0.7578 0.2409 0.0052; 0.7533 0.2429 0.5076; 0.7595 0.7416 0.0058", "Zr": "0.9927 0.2522 0.2664; 0.0076 0.5074 0.0083; 0.9997 0.7489 0.7689; 0.2414 0.9952 0.2623; 0.2427 0.9977 0.7589; 0.2536 0.2454 0.0099; 0.2421 0.4944 0.2608; 0.2452 0.4965 0.7601; 0.2552 0.7455 0.0117; 0.5061 0.0078 0.0152; 0.5040 0.0057 0.5126; 0.4933 0.7519 0.7676; 0.7441 0.9966 0.2603; 0.7451 0.4968 0.2601; 0.7426 0.4951 0.7595; 0.7550 0.7445 0.5101", "O": "0.1531 0.1246 0.1359; 0.1024 0.1285 0.3881; 0.1506 0.1340 0.6382; 0.1009 0.1297 0.8876; 0.0881 0.3809 0.1534; 0.1559 0.3822 0.4055; 0.0845 0.3891 0.6554; 0.1579 0.3899 0.9058; 0.1543 0.6229 0.1316; 0.1026 0.6298 0.3888; 0.1516 0.6364 0.6455; 0.0874 0.8810 0.1522; 0.1555 0.8809 0.4048; 0.0838 0.8919 0.6552; 0.1555 0.8757 0.8977; 0.4024 0.1236 0.1370; 0.3537 0.1177 0.3876; 0.3998 0.1188 0.6380; 0.3521 0.1247 0.8862; 0.3406 0.3645 0.1545; 0.4058 0.3635 0.4044; 0.3369 0.3588 0.6540; 0.4068 0.3714 0.9013; 0.4045 0.6220 0.1371; 0.3538 0.6168 0.3881; 0.4006 0.6179 0.6366; 0.3484 0.6244 0.8867; 0.3412 0.8657 0.1562; 0.4051 0.8616 0.4045; 0.3365 0.8626 0.6524; 0.4060 0.8709 0.9014; 0.6540 0.1323 0.1382; 0.6016 0.1305 0.3880; 0.6514 0.1304 0.6378; 0.6025 0.1296 0.8866; 0.5855 0.3893 0.1559; 0.6559 0.3827 0.4036; 0.5845 0.3860 0.6541; 0.6581 0.3813 0.9042; 0.6553 0.6314 0.1376; 0.6018 0.6289 0.3875; 0.6516 0.6284 0.6379; 0.6033 0.6287 0.8888; 0.5866 0.8882 0.1559; 0.6554 0.8823 0.4028; 0.5852 0.8865 0.6549; 0.6594 0.8808 0.9030; 0.9021 0.1159 0.1373; 0.8525 0.1222 0.3881; 0.8991 0.1200 0.6365; 0.8538 0.1127 0.8877; 0.8357 0.3587 0.1544; 0.9043 0.3697 0.4026; 0.8372 0.3616 0.6532; 0.9076 0.3590 0.9029; 0.9036 0.6183 0.1387; 0.8546 0.6229 0.3874; 0.9013 0.6192 0.6367; 0.8597 0.6149 0.8877; 0.8374 0.8597 0.1551; 0.9049 0.8701 0.4012; 0.8362 0.8650 0.6550; 0.9090 0.8599 0.9082"}}, "notes_on_the_results": {"doubts": ["In LDA the band with the layers changing roles settled on another way than in r²SCAN+rVV10, so its top (43.7 meV per formula unit) isn't counted as this route's barrier.", "r²SCAN+rVV10 found no saddle near the free path's top, which was only relaxed across PET-MAD's path, and wasn't relaxed in other functionals.", "The free path's top lies at 1.95 eV a cell in PET-MAD and 0.59 in r²SCAN+rVV10, where an atom has moved 0.75 Å from the path. So the search is a poor guide here, and it wasn't tested that this saddle still joins the two states."]}, "run_times": ["tighter r²SCAN+rVV10 relaxations of the phases in our DFT code, 6 runs (95 atoms): 46 to 152 s each on 8 vCPUs (AMD EPYC, Intel Xeon).", "one route's r²SCAN+rVV10 relaxations and elastic bands in our DFT code, with starts and steps from PET-MAD, 6 runs (95 atoms): 2,110 to 10,830 s each on 8 vCPUs (AMD EPYC, AMD EPYC 9755, Intel Xeon).", "a search for paths with PET-MAD, and its r²SCAN+rVV10 saddles in our DFT code, 2 runs (95 atoms): 1,890 to 1,979 s each on 16 vCPUs (AMD EPYC 9755, Intel Xeon 6975P-C).", "r²SCAN+rVV10 single points in our DFT code, with a search for lower electronic states and Bader charges (95 atoms): 4,370 s on 8 vCPUs (AMD EPYC 9755).", "the phases, bands and saddle relaxed again in r²SCAN, in our DFT code, with steps from PET-MAD (95 atoms): 4,463 s on 8 vCPUs (AMD EPYC 9755).", "tighter r²SCAN relaxations of the phases in our DFT code (95 atoms): 358 s on 8 vCPUs (AMD EPYC 9755).", "r²SCAN single points in our DFT code, with a search for lower electronic states (95 atoms): 788 s on 8 vCPUs (AMD EPYC 9755).", "the phases, bands and saddle relaxed again in PBEsol, in our DFT code, with steps from PET-MAD (95 atoms): 4,363 s on 8 vCPUs (AMD EPYC 9755).", "tighter PBEsol relaxations of the phases in our DFT code (95 atoms): 333 s on 8 vCPUs (AMD EPYC 9755).", "PBEsol single points in our DFT code, with a search for lower electronic states (95 atoms): 279 s on 8 vCPUs (AMD EPYC 9755).", "the phases, bands and saddle relaxed again in LDA, in our DFT code, with steps from PET-MAD (95 atoms): 4,779 s on 8 vCPUs (AMD EPYC 9755).", "tighter LDA relaxations of the phases in our DFT code (95 atoms): 178 s on 8 vCPUs (AMD EPYC 9755).", "LDA single points in our DFT code, with a search for lower electronic states (95 atoms): 158 s on 8 vCPUs (AMD EPYC 9755).", "HSE06 single points in our DFT code, with a search for lower electronic states, 2 runs (95 atoms): 81 to 102 s each on one H100.", "r²SCAN+rVV10 single points in our DFT code, with a search for lower electronic states and Berry phases (95 atoms): 2,250 s on 8 vCPUs (AMD EPYC 9755).", "r²SCAN single points in our DFT code, with a search for lower electronic states and Berry phases (95 atoms): 2,623 s on 8 vCPUs (AMD EPYC 9755).", "PBEsol single points in our DFT code, with a search for lower electronic states and Berry phases (95 atoms): 540 s on 8 vCPUs (AMD EPYC 9755).", "LDA single points in our DFT code, with a search for lower electronic states and Berry phases (95 atoms): 570 s on 8 vCPUs (AMD EPYC 9755).", "r²SCAN+rVV10 single points in our DFT code, with a search for lower electronic states (95 atoms): 232 s on 8 vCPUs (AMD EPYC 9755)."]}